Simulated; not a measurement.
{"formula": "Ba2RuZnN", "space_group": "P4/mmm", "property": "plasma frequency and Fermi velocity", "method": {"name": "r²SCAN+rVV10", "program": "The DFT code and BoltzTraP2 26.3.1", "known_error": "In our tests on 28 metals, its plasma frequencies missed the measured ones by 13% in the median and were mostly too high, most of all in the magnets Fe and FeSn, at 1.7 and 2.6 times the measured."}, "notes": ["BoltzTraP2 interpolated the bands from 165 irreducible k-points. The sums over the Fermi surface are at 300 K, without spin–orbit coupling. The plasma frequency is Drude's, unscreened. All electrons are taken to have one mean free path λ, which isn't calculated. Correlations that make electrons heavier are left out."], "structure": {"cell": {"a": 5.712, "c": 3.799}, "sites": [["Ba", "2e", 0, 0.5, 0.5], ["Ru", "1a", 0, 0, 0], ["Zn", "1c", 0.5, 0.5, 0], ["N", "1b", 0, 0, 0.5]], "relaxed_in": "r²SCAN+rVV10", "starting_structure": "a calculated one from the Alexandria database"}, "values": {"plasma_frequency_eV": 4.46, "rms_fermi_velocity_1e5_m_per_s": 6.16, "resistivity_times_mean_free_path_1e-16_ohm_m2": 15.7, "lowest_plasma_frequency_eV": 3.63, "highest_plasma_frequency_eV": 5.78, "resistivity_times_mean_free_path_along_best_axis_1e-16_ohm_m2": 10.3, "resistivity_times_mean_free_path_along_worst_axis_1e-16_ohm_m2": 21.4}, "ground_state": {"method": "r²SCAN+rVV10", "program": "dft", "energy_above_hull_meV_per_atom": 91, "magnetic_order": "none"}, "notes_on_the_results": {"notes": ["The plasma frequency is 3.63 eV in the ab plane and 5.78 along c, with a root mean square of 4.46. On their own k-mesh, these sums have 0.50 states per eV and atom at the Fermi level.", "The resistivity times λ is 21.4 × 10⁻¹⁶ Ω m² in the ab plane and 10.3 along c, with a harmonic mean of 15.7."]}, "run_times": {"this_property": ["r²SCAN+rVV10 single point with band energies, 2 runs (5 atoms, 350 k-points): 11 s (bands at 70 k-points) and 13 s (bands at 165 k-points) on 4 vCPUs (AMD EPYC).", "r²SCAN+rVV10 single point with band energies (5 atoms, 350 k-points, bands at 320 k-points): 8 s on 16 vCPUs (AMD EPYC).", "BoltzTraP2, band interpolation and Boltzmann transport, 2 runs (5 atoms, 4 bands): 5 s (165 irreducible k-points) and 6 s (70 irreducible k-points) on 4 vCPUs (AMD EPYC).", "Together these used 4.5 vCPU-minutes."]}}